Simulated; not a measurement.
{"formula": "Ti4O7", "space_group": "P-1", "property": "formation and cohesive energy", "units": {"formation energy": "eV per atom", "cohesive energy": "eV per atom"}, "notes": ["The measured volume is a single paper's, mostly at room temperature, and other papers' can differ from it by 1 or 2%.", "These energies are for 0 K, without zero-point motion, and without spin–orbit coupling unless their method names it.", "The starting structure is a measured one from the Crystallography Open Database, with 22 atoms in the primitive cell.", "The ground states with a U are in r²SCAN+U (U = 1.4 eV on Ti).", "Each ground state has the lowest of a few collinear magnetic orders, which needn't be the real crystal's.", "A method without structure_from relaxed the crystal itself. Its time sums all of its runs on this crystal, with any search of magnetic orders. A method with structure_from starts from that ground state, whose runs its time leaves out, and so does one with relaxed_again_from, which then relaxes the crystal by its own method. Runs on elements and free atoms, which many crystals share, are mostly left out too. Machines differ, so like runs' times can differ severalfold. K-points are counted before symmetry."], "notes_on_several_methods": [{"methods": ["BLYP", "PBE", "PBEsol", "revPBE", "RPBE", "BEEF-vdW", "optB86b-vdW", "optB88-vdW", "PBE+D3", "rev-vdW-DF2", "revPBE+D3", "rVV10", "vdW-DF-cx", "vdW-DF2", "vdW-DF3-opt2", "LAK", "revTPSS", "r²SCAN in our DFT code", "r²SCAN+D3", "r²SCAN+D4", "r²SCAN+rVV10"], "note": "The ground state's runs didn't search the filling of the open d or f shell, so a state of lower energy, perhaps with a gap, may have been missed."}], "calculated": {"learned potentials": [{"method": "MACE-MPA-0 (a learned potential that was trained on PBE), at its own relaxed structure and not DFT's", "program": "UPET 0.3.1; MACE 0.3.16; ASE 3.30", "values": {"formation energy": -2.907}, "vCPU_hours": 1.0, "longest_run": "The learned potentials MACE-MPA-0, PET-MAD, PET-OMat and PET-OMATPES, relaxation in each (44 atoms): 66 s on 4 vCPUs (AMD EPYC)", "time_is_shared_with": ["PET-OMATPES", "PET-OMat"]}, {"method": "PET-OMat (a learned potential that was trained on PBE), at its own relaxed structure and not DFT's", "program": "UPET 0.3.1; MACE 0.3.16; ASE 3.30", "values": {"formation energy": -2.967}, "vCPU_hours": 1.0, "longest_run": "The learned potentials MACE-MPA-0, PET-MAD, PET-OMat and PET-OMATPES, relaxation in each (44 atoms): 66 s on 4 vCPUs (AMD EPYC)", "time_is_shared_with": ["PET-OMATPES", "MACE-MPA-0"]}, {"method": "PET-OMATPES (a learned potential that was trained on r²SCAN), at its own relaxed structure and not DFT's", "program": "UPET 0.3.1; MACE 0.3.16; ASE 3.30", "values": {"formation energy": -3.234}, "vCPU_hours": 1.0, "longest_run": "The learned potentials MACE-MPA-0, PET-MAD, PET-OMat and PET-OMATPES, relaxation in each (44 atoms): 66 s on 4 vCPUs (AMD EPYC)", "time_is_shared_with": ["PET-OMat", "MACE-MPA-0"]}], "the local density approximation": [{"method": "LDA", "program": "our DFT code", "notes": ["Its PAW files were made for PBE, and in tests two programs' LDA formation energies typically differed by 0.01 eV per atom, and by 0.02 in oxides."], "values": {"formation energy": -3.354}, "volume_above_measured_percent": -4.6, "magnetic_order": "none", "vCPU_hours": 4.1, "longest_run": "Our DFT code, LDA relaxation (22 atoms, 175 k-points, 7 steps): 2.0 min on 16 vCPUs (AMD EPYC)"}], "GGAs": [{"method": "BLYP", "program": "our DFT code", "values": {"formation energy": -3.113}, "volume_above_measured_percent": 4.6, "magnetic_order": "ferromagnetic, undecided", "vCPU_hours": 9.2, "longest_run": "Our DFT code, BLYP relaxation (22 atoms, 175 k-points, spin-polarised, 10 steps): 3.8 min on 16 vCPUs (AMD EPYC)"}, {"method": "PBE", "program": "VASP 6.6.1", "values": {"formation energy": -2.978}, "volume_above_measured_percent": 1.7, "magnetic_order": "ferromagnetic, undecided"}, {"method": "PBE", "program": "our DFT code", "values": {"formation energy": -2.972}, "volume_above_measured_percent": 1.7, "magnetic_order": "ferromagnetic, undecided", "vCPU_hours": 11, "longest_run": "Our DFT code, PBE relaxation (22 atoms, 175 k-points, spin-polarised, 8 steps): 4.7 min on 16 vCPUs (Intel Xeon)"}, {"method": "PBEsol", "program": "our DFT code", "values": {"formation energy": -3.07}, "volume_above_measured_percent": -1.8, "magnetic_order": "ferromagnetic, undecided", "vCPU_hours": 14, "longest_run": "Our DFT code, PBEsol single point (44 atoms, 224 k-points, spin-polarised): 6.9 min on 16 vCPUs (Intel Xeon)"}, {"method": "PBEsol", "program": "VASP 6.6.1", "values": {"formation energy": -3.081}, "volume_above_measured_percent": -1.8, "magnetic_order": "ferromagnetic, undecided"}, {"method": "revPBE", "program": "our DFT code", "values": {"formation energy": -2.808}, "volume_above_measured_percent": 3.7, "magnetic_order": "antiferromagnetic, undecided", "vCPU_hours": 17, "longest_run": "Our DFT code, revPBE relaxation (22 atoms, 175 k-points, spin-polarised, 10 steps): 10 min on 16 vCPUs (Intel Xeon)"}, {"method": "RPBE", "program": "our DFT code", "values": {"formation energy": -2.793}, "volume_above_measured_percent": 4.5, "magnetic_order": "antiferromagnetic", "vCPU_hours": 17, "longest_run": "Our DFT code, RPBE relaxation (22 atoms, 175 k-points, spin-polarised, 10 steps): 11 min on 16 vCPUs (Intel Xeon)"}], "GGAs with dispersion forces": [{"method": "BEEF-vdW", "program": "VASP 6.6.1", "values": {"formation energy": -2.979}, "volume_above_measured_percent": 2.8, "magnetic_order": "antiferromagnetic, undecided"}, {"method": "optB86b-vdW", "program": "VASP 6.6.1", "values": {"formation energy": -3.184}, "volume_above_measured_percent": -0.4, "magnetic_order": "ferromagnetic"}, {"method": "optB88-vdW", "program": "VASP 6.6.1", "values": {"formation energy": -3.275}, "volume_above_measured_percent": 0.6, "magnetic_order": "ferromagnetic, undecided"}, {"method": "PBE+D3", "program": "our DFT code", "values": {"formation energy": -3.005}, "volume_above_measured_percent": -0.5, "magnetic_order": "ferromagnetic, undecided", "vCPU_hours": 30, "longest_run": "Our DFT code, PBE+D3 relaxation (44 atoms, 252 k-points, spin-polarised, 2 steps): 31 min on 32 vCPUs (AMD EPYC)"}, {"method": "rev-vdW-DF2", "program": "VASP 6.6.1", "values": {"formation energy": -3.171}, "volume_above_measured_percent": -0.1, "magnetic_order": "ferromagnetic"}, {"method": "revPBE+D3", "program": "our DFT code", "values": {"formation energy": -2.884}, "volume_above_measured_percent": -0.8, "magnetic_order": "ferromagnetic, undecided", "vCPU_hours": 24, "longest_run": "Our DFT code, revPBE+D3 relaxation (44 atoms, 252 k-points, spin-polarised, 6 steps): 29 min on 16 vCPUs (Intel Xeon)"}, {"method": "rVV10", "program": "VASP 6.6.1", "values": {"formation energy": -3.191}, "volume_above_measured_percent": 2.6, "magnetic_order": "ferromagnetic, undecided"}, {"method": "vdW-DF-cx", "program": "VASP 6.6.1", "values": {"formation energy": -3.128}, "volume_above_measured_percent": -1.2, "magnetic_order": "ferromagnetic, undecided"}, {"method": "vdW-DF2", "program": "VASP 6.6.1", "values": {"formation energy": -3.307}, "volume_above_measured_percent": 6.2, "magnetic_order": "ferromagnetic"}, {"method": "vdW-DF3-opt2", "program": "VASP 6.6.1", "values": {"formation energy": -3.209}, "volume_above_measured_percent": -0.5, "magnetic_order": "ferromagnetic, undecided"}, {"method": "BEEF-vdW, with its ensemble's spread", "program": "VASP 6.6.1", "relaxed_again_from": "r²SCAN+U", "magnetic_order_of_its_ground_state": "antiferromagnetic", "uncertainty_of_the_calculation": {"formation energy": 0.29}, "values": {"formation energy": -2.977}, "notes_on_the_results": {"notes": ["Its relaxed structure has space group P1."]}}], "meta-GGAs": [{"method": "LAK", "program": "VASP 6.6.1", "notes": ["Its formation energy is from ω-Ti (space group P6/mmm, ferrimagnetic in LAK, unlike the real metal; LAK puts this form 16 meV per atom lower than hcp Ti) and O₂ molecules."], "values": {"formation energy": -3.287}, "volume_above_measured_percent": 2.4, "magnetic_order": "ferromagnetic, undecided"}, {"method": "MS2", "program": "VASP 6.6.1", "values": {"formation energy": -3.12}, "volume_above_measured_percent": 0.0, "magnetic_order": "antiferromagnetic"}, {"method": "revTPSS", "program": "VASP 6.6.1", "notes": ["In our tests this functional took one or more elements, which it isn't run on, to energies that seem too low by over 0.1 eV per atom. A compound could do the same."], "values": {"formation energy": -3.015}, "volume_above_measured_percent": 0.2, "magnetic_order": "ferromagnetic, undecided"}, {"method": "r²SCAN", "program": "our DFT code", "notes": ["Its formation energy is from ω-Ti (space group P6/mmm, lower in r²SCAN than its usual form) and O₂ molecules."], "values": {"formation energy": -3.264, "cohesive energy": 6.78}, "volume_above_measured_percent": -0.1, "magnetic_order": "antiferromagnetic", "vCPU_hours": 26, "longest_run": "Our DFT code, r²SCAN single point with band energies (44 atoms, 216 k-points, bands at 274 k-points, spin-polarised): 8.7 min on 16 vCPUs (Intel Xeon)"}, {"method": "r²SCAN", "program": "VASP 6.6.1", "notes": ["Its formation energy is from ω-Ti (space group P6/mmm, lower in r²SCAN than its usual form) and O₂ molecules."], "values": {"formation energy": -3.28, "cohesive energy": 6.76}, "volume_above_measured_percent": -0.1, "magnetic_order": "antiferromagnetic"}, {"method": "r²SCAN+D3", "program": "our DFT code", "values": {"formation energy": -3.283}, "volume_above_measured_percent": -1.1, "magnetic_order": "antiferromagnetic", "vCPU_hours": 40, "longest_run": "Our DFT code, r²SCAN+D3 relaxation (44 atoms, 224 k-points, spin-polarised, 6 steps): 24 min on 16 vCPUs (Intel Xeon)"}, {"method": "r²SCAN+D4", "program": "our DFT code", "values": {"formation energy": -3.322}, "volume_above_measured_percent": -0.9, "magnetic_order": "antiferromagnetic", "vCPU_hours": 36, "longest_run": "Our DFT code, r²SCAN+D4 relaxation (44 atoms, 90 k-points, spin-polarised, 8 steps): 23 min on 16 vCPUs (Intel Xeon)"}, {"method": "r²SCAN+rVV10", "program": "our DFT code", "notes": ["Its formation energy is from ω-Ti (space group P6/mmm, lower in r²SCAN+rVV10 than its usual form) and O₂ molecules."], "values": {"formation energy": -3.32, "cohesive energy": 6.92}, "volume_above_measured_percent": -0.9, "magnetic_order": "antiferromagnetic", "vCPU_hours": 40, "longest_run": "Our DFT code, r²SCAN+rVV10 relaxation (44 atoms, 256 k-points, spin-polarised, 6 steps): 22 min on 16 vCPUs (Intel Xeon)"}, {"method": "SCAN", "program": "VASP 6.6.1", "notes": ["Its formation energy is from ω-Ti (space group P6/mmm, ferrimagnetic in SCAN, unlike the real metal; SCAN puts this form 27 meV per atom lower than hcp Ti) and O₂ molecules."], "values": {"formation energy": -3.309}, "volume_above_measured_percent": -0.6, "magnetic_order": "antiferromagnetic"}], "functionals with a Hubbard U": [{"method": "r²SCAN+U", "program": "our DFT code", "is_fitted_to_such_measurements": true, "notes": ["The reference energies of O₂, F₂, Cl₂ and each metal with a U, and most values of U, were fitted to measured formation enthalpies, which may have included this crystal's."], "values": {"formation energy": -3.238}, "volume_above_measured_percent": 1.7, "magnetic_order": "antiferromagnetic", "vCPU_hours": 38, "H100_GPU_hours": 0.014, "longest_run": "Our DFT code, r²SCAN+U relaxation (22 atoms, 175 k-points, spin-polarised, 15 steps): 23 min on 16 vCPUs (AMD EPYC)", "notes_on_the_results": {"notes": ["Its relaxed structure has space group P1."]}}], "hybrid functionals": [{"method": "B3LYP", "program": "our DFT code", "values": {"formation energy": -3.303}, "volume_above_measured_percent": 3.3, "magnetic_order": "ferrimagnetic, undecided", "vCPU_hours": 509, "longest_run": "Our DFT code, B3LYP relaxation (44 atoms, 12 k-points, spin-polarised, 15 steps): 5.1 h on 16 vCPUs (Intel Xeon)", "notes_on_the_results": {"notes": ["Its formation energy is from ω-Ti (space group P6/mmm, ferrimagnetic in the lowest state that our search found in B3LYP, unlike the real metal; B3LYP puts this form 15 meV per atom lower than hcp Ti) and O₂ molecules."]}}, {"method": "HSE06", "program": "our DFT code", "values": {"formation energy": -3.148}, "volume_above_measured_percent": 0.8, "magnetic_order": "ferrimagnetic, undecided", "vCPU_hours": 471, "longest_run": "Our DFT code, HSE06 relaxation (44 atoms, 12 k-points, spin-polarised, 15 steps): 4.9 h on 16 vCPUs (Intel Xeon)", "notes_on_the_results": {"notes": ["Its formation energy is from ω-Ti (space group P6/mmm, ferrimagnetic in the lowest state that our search found in HSE06, unlike the real metal; HSE06 puts this form 38 meV per atom lower than hcp Ti) and O₂ molecules."]}}, {"method": "HSE06+D3", "program": "our DFT code", "values": {"formation energy": -3.149}, "volume_above_measured_percent": -1.7, "magnetic_order": "ferrimagnetic, undecided", "vCPU_hours": 427, "longest_run": "Our DFT code, HSE06+D3 relaxation (44 atoms, 12 k-points, spin-polarised, 14 steps): 3.0 h on 16 vCPUs (Intel Xeon)", "notes_on_the_results": {"notes": ["Its formation energy is from ω-Ti (space group P6/mmm, ferrimagnetic in the lowest state that our search found in HSE06+D3, unlike the real metal; HSE06+D3 puts this form 37 meV per atom lower than hcp Ti) and O₂ molecules."]}}, {"method": "HSEsol", "program": "our DFT code", "values": {"formation energy": -3.234}, "volume_above_measured_percent": -1.7, "magnetic_order": "ferrimagnetic, undecided", "vCPU_hours": 384, "longest_run": "Our DFT code, HSEsol relaxation (44 atoms, 12 k-points, spin-polarised, 13 steps): 3.2 h on 16 vCPUs (Intel Xeon)", "notes_on_the_results": {"notes": ["Its formation energy is from ω-Ti (space group P6/mmm, ferrimagnetic in the lowest state that our search found in HSEsol, unlike the real metal; HSEsol puts this form 27 meV per atom lower than hcp Ti) and O₂ molecules."]}}, {"method": "r²SCAN0", "program": "our DFT code", "values": {"formation energy": -3.366}, "volume_above_measured_percent": 0.0, "magnetic_order": "ferrimagnetic", "vCPU_hours": 452, "longest_run": "Our DFT code, r²SCAN0 relaxation (44 atoms, 12 k-points, spin-polarised, 12 steps): 4.1 h on 16 vCPUs (Intel Xeon)", "notes_on_the_results": {"notes": ["Its formation energy is from ω-Ti (space group P6/mmm, ferrimagnetic in the lowest state that our search found in r²SCAN0, unlike the real metal; r²SCAN0 puts this form 99 meV per atom lower than hcp Ti) and O₂ molecules."]}}]}, "without_a_value": [{"methods": ["AM05 in VASP"], "why": "It ran, and gave no value of this that we count. Its report says: Elemental O couldn't be calculated in AM05, so there is no formation energy."}, {"methods": ["r²SCAN-L in VASP"], "why": "Our set-up doesn't run it."}, {"methods": ["OFR2 in VASP"], "why": "Our set-up doesn't run it."}, {"methods": ["AFQMC on cohesion"], "why": "Our set-up doesn't run it: As it's set up here, AFQMC walks closed shells at one k-point, so it takes only an insulator without moments, and this crystal isn't one."}, {"methods": ["diffusion Monte Carlo on cohesion"], "why": "Our set-up doesn't run it: As it's set up here, diffusion Monte Carlo takes only an insulator without moments, and this crystal isn't one."}, {"methods": ["the RPA on formation and cohesion"], "why": "Our set-up doesn't run it: For the magnetic cell of this crystal, with 44 atoms in 464 Å³, one of the RPA's runs could outlast the 20 hours on 32 vCPUs that a run is given here. The time also goes by a cell's electrons and its symmetry, and is longer for a metal, a magnet or a narrow gap, which take a finer k-mesh here. That goes by its ground state in r²SCAN, and not by the real crystal."}]}